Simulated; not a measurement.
{"material": "Pbcn Mo₂C(010) on P6/mmm FeSn(0001)", "family": "joints between two conductors", "design": {"substrate": "FeSn", "film": "Mo2C", "fit": 1}, "method": "One abrupt interface between two stoichiometric slabs in vacuum, at 0 K, with the film strained to the substrate. Indices are on the axes of each space group's standard setting. Each crystal was relaxed beforehand in r²SCAN+rVV10 in VASP. The learned potential PET-MAD ranked its faces and endings, and with D3 chose the arrangement, and but for magnetic metals and some other magnets set the film's thinning and inner displacements and each slab's far face, which DFT holds as they are. r²SCAN+rVV10 in our DFT code (PAW, 480 eV, dipole correction) relaxed up to 6 Å on each side of the interface, and the same atoms of each slab alone, for up to three pairs of endings. The values are those of the pair whose joined cell has the lowest energy in that DFT, once their unlike far faces are allowed for. The joined cells have the same atoms, and what one far face costs more than another is taken from single points of the same method, on slabs as wide as one repeat of the ending, which have those far faces, as the potential relaxed them, under the same top.", "check_against_measurements": {"summary": "The works were compared with published values for 30 pairs. The 6 pairs of solid elements, whose values rest on estimated surface energies, were 0.27 J/m² off (root mean square), but the 24 of a metal on a carbide, nitride or boride, mostly measured as liquid drops and then raised by 28% (the median by which the solid metals' calculated surface energies exceed their liquids' measured surface tensions), were 1.3 J/m² too high on average, and their differences hardly beat predicting none (1.15 against 1.26 J/m²). The work functions of 41 faces, nearly all of elements, were 0.31 eV off, and 0.11 eV too low on average. Works between other compounds, and the distance, are unchecked. About a fifth of the library was added after this comparison: most of its magnets, ordered alloys and semimetals, every crystal of over 24 atoms, and those with Pr, Nd or a noble gas.", "properties": {"work of separation": {"bar": "missed, with an error in a change of 1.18 J/m², against a bar of 0.45 and 1.44 for predicting no change", "least_change_taken_as_resolved": "1.45 J/m²"}, "contact potential": {"bar": "missed, with an error in a change of 0.41 eV, against a bar of 0.30 and 0.82 for predicting no change", "least_change_taken_as_resolved": "0.45 eV"}}}, "warnings": ["r²SCAN often makes a magnetic metal's moments too large, as it may FeSn's.", "Nothing tests how far the two crystals would react in time, or whether this interface could be grown. Other faces, endings or oxygen contents can give very different values."], "caution": "Some of these results are doubtful; see the notes after them.", "substrate": {"formula": "FeSn", "space_group": "P6/mmm", "lattice_lengths_A": [5.29, 5.29, 4.48], "face": "(0001)", "cells_in_the_ending": 1, "outer_planes_before_relaxing": "Fe₃Sn, Sn₂ at 2.2 Å", "on_the_relaxed_bare_face": "each element's outermost atom lies at a depth of 0.0 Å for Sn and 0.4 Å for Fe", "bare_work_function_eV": 4.81}, "film": {"formula": "Mo2C", "space_group": "Pbcn", "lattice_lengths_A": [4.721, 6.046, 5.207], "face": "(010)", "cells_in_the_ending": 1, "outer_planes_before_relaxing": "Mo₂C, Mo₂C at 1.5 Å", "on_the_relaxed_bare_face": "each element's outermost atom lies at a depth of 0.0 Å for C and 0.3 Å for Mo", "note": "The lattice lengths are the unstrained crystal's, and the bare levels the strained film's.", "bare_work_function_eV": 4.23}, "fit": "2 cells of Mo₂C(010) on 2 of FeSn(0001), with [001] along [11-20], in 48.5 Å² and 84 atoms; the film is strained by +1.6% and −3.0% in the plane and +1.0% along its normal", "values": {"work_of_separation_J_per_m2": 3.85, "shortest_distance_across_A": 2.14, "contact_potential_eV": -0.58}, "standard_errors": {}, "definitions": {"work_of_separation_J_per_m2": "The energy to part the interface into two relaxed slabs, with the film still strained.", "shortest_distance_across_A": "The shortest distance between an atom of the substrate and one of the film.", "contact_potential_eV": "The film's work function less the substrate's, on the bare faces that join."}, "search": ["the learned potential PET-MAD, with D3's dispersion, relaxed 48 placings of 6 pairs of endings, and has a work of separation of 4.81 J/m² for this one", "FeSn ends, before relaxing and in one cell of its face, in Fe₃Sn, Sn₂ at 2.2 Å", "Mo₂C ends, before relaxing and in one cell of its face, in Mo₂C, Mo₂C at 1.5 Å", "the potential has no spin, and was given Cr in place of Fe", "in the search, magnetic FeSn kept its bulk's structure throughout"], "other_endings": ["in the same DFT with Mo₂C ending in another arrangement of the same planes, which ranks 0.13 J/m² behind: contact potential −0.33 eV and work of separation 3.95 J/m², with a bare work function of 4.48 eV for Mo₂C and C–Fe nearest across (its joined cell's furthest atom, of Fe, moved 0.79 Å)"], "bonding": "shortest distance across 2.14 Å (C–Fe, the film's atom first); contacts within 1.17 times their covalent radii and 0.7 Å of both atoms' shortest: C–Fe 8.3 per nm² at 2.14–2.16 Å, Mo–Fe 18.6 per nm² at 2.50–3.21 Å, Mo–Sn 8.3 per nm² at 2.91–3.10 Å", "magnetism": ["bulk FeSn is ferromagnetic, with 2.5 µB on Fe and 2.4 µB for each formula unit, which came lowest from 10 collinear starts in VASP's r²SCAN before it was relaxed, by 7 meV for each magnetic atom; longer and non-collinear orders weren't tried, and the real crystal's may differ", "in our DFT code's spheres, which differ from VASP's, its magnetic atoms nearest the interface have 2.6 to 3.0 µB on Fe, against 2.8 to 2.9 µB on Fe at the bare face; inside the slab they have 2.6 µB on Fe", "with spins started as in the bulk, the joined cell has 43.8 µB, and its parts 43.4"], "moments_of_the_structures_atoms_bohr_magnetons": [-0.05, -0.05, 2.61, 2.62, 2.62, -0.09, -0.05, -0.05, 2.6, 2.63, 2.6, -0.1, -0.06, -0.04, 2.59, 2.95, 2.55, -0.02, -0.05, -0.05, 2.61, 2.61, 2.62, -0.09, -0.05, -0.05, 2.6, 2.6, 2.6, -0.09, -0.04, -0.06, 2.6, 2.58, 2.55, -0.04, -0.0, -0.02, -0.02, -0.0, -0.0, 0.0, 0.0, -0.01, -0.01, -0.01, -0.01, -0.0, -0.0, -0.0, -0.0, -0.01, -0.01, 0.01, -0.0, -0.01, -0.01, 0.0, 0.0, -0.0, -0.0, -0.02, -0.02, 0.0, 0.0, -0.0, 0.0, -0.0, -0.0, -0.0, -0.0, -0.0, 0.0, 0.01, 0.01, -0.02, -0.02, 0.0, -0.0, 0.01, 0.02, -0.0, -0.0, -0.0], "structure": {"cell_A": [[5.29, 0.0, 0.0], [0.0, 9.163, 0.0], [0.0, 0.0, 38.4]], "symbols": "Sn Sn Fe Fe Fe Sn Sn Sn Fe Fe Fe Sn Sn Sn Fe Fe Fe Sn Sn Sn Fe Fe Fe Sn Sn Sn Fe Fe Fe Sn Sn Sn Fe Fe Fe Sn C Mo Mo Mo Mo C C Mo Mo Mo Mo C C Mo Mo Mo Mo C C Mo Mo Mo Mo C C Mo Mo Mo Mo C C Mo Mo Mo Mo C C Mo Mo Mo Mo C C Mo Mo Mo Mo C", "substrate_atoms": 36, "positions_from_the_learned_potential_A": [[-0.0, 3.05, 7.25], [2.64, 1.53, 7.25], [3.97, 2.29, 9.49], [2.64, -0.0, 9.49], [1.32, 2.29, 9.49], [0.0, 0.0, 9.49], [-0.0, 3.05, 11.73], [2.64, 1.53, 11.73], [3.97, 2.29, 13.97], [2.64, -0.0, 13.97], [1.32, 2.29, 13.97], [0.0, 0.0, 13.97], [-0.0, 3.05, 16.21], [2.64, 1.53, 16.21], [3.97, 2.29, 18.45], [2.64, -0.0, 18.45], [1.32, 2.29, 18.45], [0.0, 0.0, 18.45], [2.64, 7.64, 7.25], [-0.0, 6.11, 7.25], [1.32, 6.87, 9.49], [-0.0, 4.58, 9.49], [3.97, 6.87, 9.49], [2.64, 4.58, 9.49], [2.64, 7.64, 11.73], [-0.0, 6.11, 11.73], [1.32, 6.87, 13.97], [-0.0, 4.58, 13.97], [3.97, 6.87, 13.97], [2.64, 4.58, 13.97], [2.64, 7.64, 16.21], [-0.0, 6.11, 16.21], [1.32, 6.87, 18.45], [-0.0, 4.58, 18.45], [3.97, 6.87, 18.45], [2.64, 4.58, 18.45], [0.01, 0.01, 31.15], [1.58, 1.22, 30.82], [3.73, 7.95, 30.82], [0.92, 7.94, 29.58], [4.39, 1.23, 29.58], [2.65, 0.01, 29.6], [0.0, 6.88, 27.99], [3.53, 8.05, 28.0], [1.77, 1.12, 27.99], [4.39, 1.13, 26.51], [0.91, 8.05, 26.52], [2.65, 6.88, 26.51], [0.01, 0.0, 24.98], [1.75, 1.2, 24.93], [3.56, 7.98, 24.94], [0.93, 7.97, 23.54], [4.38, 1.2, 23.54], [2.65, 0.01, 23.47], [0.01, 6.85, 22.0], [3.5, 8.04, 21.89], [1.8, 1.14, 21.89], [4.35, 1.08, 20.71], [0.95, 8.1, 20.71], [2.7, 7.1, 20.05], [0.01, 4.59, 31.15], [1.58, 5.8, 30.82], [3.73, 3.37, 30.82], [0.92, 3.36, 29.58], [4.39, 5.81, 29.58], [2.65, 4.59, 29.6], [0.0, 2.29, 27.99], [3.53, 3.47, 28.0], [1.77, 5.7, 27.99], [4.39, 5.71, 26.51], [0.91, 3.47, 26.52], [2.65, 2.3, 26.51], [0.01, 4.59, 24.98], [1.76, 5.77, 24.91], [3.55, 3.41, 24.92], [0.93, 3.4, 23.53], [4.37, 5.78, 23.53], [2.65, 4.59, 23.4], [5.28, 2.32, 22.0], [3.47, 3.48, 21.8], [1.82, 5.7, 21.8], [4.37, 5.71, 20.58], [0.93, 3.47, 20.58], [2.59, 2.07, 20.05]], "relaxed_positions_A": [[0.0, 3.05, 7.25], [2.64, 1.53, 7.25], [3.97, 2.29, 9.49], [2.64, 0.0, 9.49], [1.32, 2.29, 9.49], [0.0, 0.0, 9.49], [0.0, 3.05, 11.73], [2.64, 1.53, 11.73], [3.97, 2.29, 13.97], [2.64, 0.0, 13.97], [1.32, 2.29, 13.97], [0.0, 0.0, 13.97], [0.01, 3.04, 16.19], [2.67, 1.5, 16.24], [4.01, 2.36, 18.52], [2.65, -0.01, 18.97], [1.35, 2.24, 18.48], [0.0, 0.0, 18.08], [2.64, 7.64, 7.25], [0.0, 6.11, 7.25], [1.32, 6.87, 9.49], [0.0, 4.58, 9.49], [3.97, 6.87, 9.49], [2.64, 4.58, 9.49], [2.64, 7.64, 11.73], [0.0, 6.11, 11.73], [1.32, 6.87, 13.97], [0.0, 4.58, 13.97], [3.97, 6.87, 13.97], [2.64, 4.58, 13.97], [2.62, 7.66, 16.24], [-0.01, 6.12, 16.19], [1.27, 6.8, 18.52], [0.0, 4.58, 18.37], [3.94, 6.93, 18.48], [2.65, 4.58, 18.21], [0.01, 0.0, 31.15], [1.58, 1.22, 30.82], [3.73, 7.95, 30.82], [0.92, 7.94, 29.58], [4.39, 1.23, 29.58], [2.65, 0.0, 29.61], [0.0, 6.87, 27.99], [3.53, 8.05, 28.0], [1.77, 1.12, 27.99], [4.39, 1.13, 26.51], [0.91, 8.05, 26.52], [2.65, 6.88, 26.51], [0.0, 0.0, 24.95], [1.76, 1.17, 24.95], [3.54, 8.0, 24.95], [0.91, 7.96, 23.51], [4.39, 1.21, 23.51], [2.65, 0.0, 23.43], [-0.03, 6.84, 21.95], [3.49, 8.04, 21.86], [1.81, 1.13, 21.86], [4.42, 1.06, 20.64], [0.88, 8.11, 20.64], [2.64, 6.96, 20.18], [0.01, 4.59, 31.15], [1.58, 5.8, 30.82], [3.73, 3.37, 30.82], [0.92, 3.36, 29.58], [4.39, 5.81, 29.58], [2.65, 4.58, 29.61], [0.0, 2.29, 27.99], [3.53, 3.47, 28.0], [1.77, 5.7, 27.99], [4.39, 5.71, 26.51], [0.91, 3.46, 26.52], [2.65, 2.29, 26.51], [0.0, 4.58, 24.96], [1.76, 5.76, 24.94], [3.54, 3.41, 24.94], [0.92, 3.38, 23.53], [4.37, 5.79, 23.53], [2.65, 4.58, 23.42], [5.32, 2.33, 21.95], [3.52, 3.47, 21.85], [1.78, 5.7, 21.85], [4.32, 5.65, 20.59], [0.97, 3.52, 20.59], [2.66, 2.22, 20.18]], "largest_force_eV_per_A": 0.075}, "notes_on_the_results": {"warnings": ["Real FeSn is an antiferromagnet, whose ferromagnetic layers alternate in direction.", "The comparison with measurements ranked the pairs of endings by their works of separation less the learned potential's costs of cutting their faces, and wasn't repeated with this ranking."]}, "run_times": ["structure search with the learned potential PET-MAD and D3 (84 atoms): 124 s on 16 vCPUs (Intel Xeon).", "r²SCAN+rVV10 relaxation of a slab in our DFT code (84 atoms): 2,043 s on 16 vCPUs (AMD EPYC).", "r²SCAN+rVV10 single point of a slab in our DFT code, 2 runs (84 atoms): 296 to 363 s each on 60 vCPUs (Intel Xeon).", "r²SCAN+rVV10 relaxation of a slab in our DFT code, 4 runs (36 to 84 atoms): 61 to 3,140 s each on 16 vCPUs (AMD EPYC, Intel Xeon).", "r²SCAN+rVV10 single point of a slab in our DFT code, 3 runs (36 to 48 atoms): 35 to 165 s each on 16 vCPUs (AMD EPYC, Intel Xeon).", "r²SCAN+rVV10 single points of two or three slabs that differ in their far faces, for the ranking, in our DFT code (24 to 36 atoms): 89 s on 16 vCPUs (Intel Xeon)."]}